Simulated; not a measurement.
{"formula": "LiInHfCl6", "space_group": "P-31c", "property": "orbital make-up of the electronic states", "method": {"name": "r²SCAN+rVV10, with Löwdin's projections of the states", "program": "our DFT code", "known_error": "In our tests on 61 crystals, our DFT code and VASP agreed within 0.05 eV on a centre and 1 point on a share nine times in ten, but another choice of orbitals often changes a share by 10 to 60% of itself, and typically moves a centre by 0.1 eV, or by 0.3 for an early metal's d and 0.7 for a metal's p."}, "notes": ["Our DFT code projects the states on free atoms' orbitals, made orthogonal by Löwdin's method, and our own script averages over energy, so counts and shares are approximate.", "A shell's centre is the mean energy of the middle 80% of its filled states, over all its element's atoms, and its marks are the means around their 10% and 90% points. Its count includes its share of the bonds, so a formally empty shell has one too.", "Energies are from the valence-band top, and states are counted down to −17 eV. A shell may have gaps between its marks, so its centre is a mean and needn't be a level. Weight in a distant band can pull a mark far out, and the centre too.", "The shares of the highest filled and the lowest empty state are means over any states that are degenerate with them. Those within 0.3 eV can differ, since a flatter band nearby can outweigh that state.", "The rest of the states lies in shells that aren't named, such as most elements' outer s, or in no orbital, as between the atoms. Most metals' empty p shells aren't projected on, so their neighbours' counts and shares take in part of that weight.", "These states are calculated without spin–orbit coupling, which would split Hf 5d and In 5p.", "The remaining notes are on the crystal's structure and ground state.", "The gap of a halide in r²SCAN+rVV10 is typically 25 to 35% too narrow, by our tests."], "values": {"filled_shells": {"In 5s": {"electrons_per_atom": 1.9, "centre_eV": -1.91, "lower_mark_eV": -5.0, "upper_mark_eV": -0.3}, "In 5p": {"electrons_per_atom": 0.7, "centre_eV": null, "lower_mark_eV": null, "upper_mark_eV": -2.4}, "Hf 5d": {"electrons_per_atom": 2.4, "centre_eV": null, "lower_mark_eV": null, "upper_mark_eV": -2.8}, "Cl 3p": {"electrons_per_atom": 5.4, "centre_eV": -3.09, "lower_mark_eV": -4.5, "upper_mark_eV": -2.0}}, "shares_within_0.3_eV_of_the_valence_band_top_percent": {"In 5s": 54, "Cl 3p": 41, "Hf 5d": 2, "the rest": 3}, "shares_within_0.3_eV_of_the_conduction_band_bottom_percent": {"Hf 5d": 70, "Cl 3p": 12, "In 5p": 12, "the rest": 6}, "shares_of_the_highest_filled_state_percent": {"In 5s": 53, "Cl 3p": 45, "the rest": 2}, "shares_of_the_lowest_empty_state_percent": {"Hf 5d": 70, "In 5p": 18, "Cl 3p": 7, "the rest": 6}}, "structure": {"cell": {"a": 6.506, "c": 13.476}, "sites": [["Li", "2c", "1/3", "2/3", 0.25], ["In", "2b", 0, 0, 0], ["Hf", "2d", "2/3", "1/3", 0.25], ["Cl", "12i", 0.0101, 0.378, 0.6443]], "relaxed_in": "r²SCAN+rVV10", "starting_structure": "a calculated one from the Alexandria database"}, "ground_state": {"method": "r²SCAN+rVV10", "program": "our DFT code", "energy_above_hull_meV_per_atom": 30, "magnetic_order": "none"}, "notes_on_the_results": {"notes": ["Part of In 5p lies far down, among the s bands, which pull its lower mark down to −15.3 eV, and can pull its centre too, which comes out at −6.09 eV, so neither is given as a value.", "Part of Hf 5d lies far down, among the s bands, which pull its lower mark down to −15.3 eV, and can pull its centre too, which comes out at −5.16 eV, so neither is given as a value."]}, "run_times": {"this_property": ["Our DFT code, r²SCAN+rVV10 single point with density of states (18 atoms, 75 k-points, 500-point k-mesh for the density of states): 34 s on 16 vCPUs (Intel Xeon)."]}}